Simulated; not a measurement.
{"material": "Ba(110) on Ta₂B(101) (CuAl₂ structure)", "family": "metal films on borides", "design": {"metal": "Ba(110)", "substrate": "Ta2B(101)"}, "interface": "Ba(110) on Ta₂B(101) (CuAl₂ structure)", "metal_structure": "bcc", "model": "A clean film on a clean face, at 0 K. It is strained to a common cell with at least six of its atoms to a layer, and never to a smaller one or a multiple of that, even where the two lattices match, so it usually meets the face at many different sites. The work of adhesion is the work to part them, or twice the metal's surface energy if that is less. The contact angle follows from it by the Young–Dupré equation.", "method": "r²SCAN+rVV10 with PAW at 450 eV, in the DFT code. The learned potential PET-MAD searched for the face's reconstruction and the film's placing, and DFT relaxed the lowest that it found, with the ceramic's lower half held and the film's outer layers rigid. There is no dipole correction. Each material's crystal and surface energy, and an insulator's band edges, were calculated once beforehand, and aren't among this design's timed runs.", "check_against_measurements": {"summary": "The work of adhesion was compared with published wetting, mostly read at second hand (Samsonov 1973, Passerone 2006 and 2007, and others). Nearly all is of liquid drops, whose works were divided by 0.78, the median ratio of the liquids' measured tensions to the calculated surface energies. On 18 pairs, changes were 1.21 J/m² off, against 1.36 for predicting none. All 18 were calculated to wet fully, though 13 were measured at over 90°, perhaps on oxidised faces. Each value is then twice the metal's surface energy, whatever the substrate. With one disputed pair, Cu on TiB₂, the method is no better than predicting no change. The height is unchecked. Those pairs are all on TiB₂, ZrB₂ and HfB₂, so the other borides are unchecked, as are films of Sb, Bi and compounds.", "properties": {"work of adhesion": {"bar": "missed, with an error in a change of 1.21 J/m² where at most 0.45 was allowed, and 55% of signs right where 80% were needed", "least_change_taken_as_resolved": "1.3 J/m²"}}}, "warnings": ["To fit the cell, the film is strained by over 7% in one direction, far more than a thick film would hold. The work to part is that strained film's, while the metal's surface energy, which sets the contact angle and caps the work of adhesion, is the unstrained one."], "caution": "Some of these results are doubtful; see the notes after them.", "work_of_adhesion_J_per_m2": 0.8, "work_to_part_J_per_m2": 1.99, "work_to_part_before_sides_relax_J_per_m2": 2.22, "work_to_part_by_PET_MAD_J_per_m2": 1.71, "given_back_as_sides_relax_J_per_m2": {"film": 0.19, "ceramic": 0.04}, "contact_angle_degrees": 0, "metal_surface_energy_J_per_m2": 0.4, "ceramic_surface_energy_mean_of_both_faces_J_per_m2": 3.65, "first_layer_above_highest_ceramic_atom_angstrom": 2.35, "first_layer_to_nearest_ceramic_atom": {"Ba–Ta": {"least_angstrom": 3.22, "mean_angstrom": 3.31, "film_atoms": 6, "film_atoms_near_the_least": 6, "near_means_within_angstrom": 0.35}, "Ba–B": {"least_angstrom": 2.94, "mean_angstrom": 3.14, "film_atoms": 6, "film_atoms_near_the_least": 4, "near_means_within_angstrom": 0.35}}, "in_the_top_angstrom_of_a_cell_of_the_bare_face": "2 Ta and 1 B", "area_angstrom2": 108.9, "film_principal_strains": [0.0878, -0.0595], "angle_as_laid_between_film_shortest_in_plane_bond_and_face_shortest_repeat_degrees": 19.3, "k_mesh": [5, 1, 1], "crystals": ["Ta₂B is indexed in I4/mcm, with a = 5.775 Å, c = 4.853 Å, as DFT relaxed it. It started from the Crystallography Open Database's entry 1511330, which PET-MAD relaxed first."], "structure_relaxed_by_PET_MAD": {"cell_angstrom": [[4.75, 0.0, 0.0], [-1.446, 22.928, 0.0], [0.0, 0.0, 34.24]], "elements": ["Ta", "Ta", "Ta", "Ta", "Ta", "B", "B", "B", "B", "B", "Ta", "Ta", "Ta", "Ta", "Ta", "Ta", "Ta", "Ta", "Ta", "Ta", "B", "B", "B", "B", "B", "Ta", "Ta", "Ta", "Ta", "Ta", "Ta", "Ta", "Ta", "Ta", "Ta", "B", "B", "B", "B", "B", "Ta", "Ta", "Ta", "Ta", "Ta", "Ta", "Ta", "Ta", "Ta", "Ta", "B", "B", "B", "B", "B", "Ta", "Ta", "Ta", "Ta", "Ta", "Ta", "Ta", "Ta", "Ta", "Ta", "B", "B", "B", "B", "B", "Ta", "Ta", "Ta", "Ta", "Ta", "Ta", "Ta", "Ta", "Ta", "Ta", "B", "B", "B", "B", "B", "Ta", "Ta", "Ta", "Ta", "Ta", "Ba", "Ba", "Ba", "Ba", "Ba", "Ba", "Ba", "Ba", "Ba", "Ba", "Ba", "Ba", "Ba", "Ba", "Ba", "Ba", "Ba", "Ba", "Ba", "Ba", "Ba", "Ba", "Ba", "Ba"], "positions_angstrom": [[2.738, 3.954, 5.5], [1.499, 8.539, 5.5], [0.26, 13.125, 5.5], [-0.98, 17.71, 5.5], [2.531, 22.296, 5.5], [0.295, 3.438, 5.976], [3.806, 8.023, 5.976], [2.567, 12.609, 5.976], [1.327, 17.194, 5.976], [0.088, 21.78, 5.976], [1.56, 1.172, 6.018], [0.321, 5.758, 6.018], [3.832, 10.343, 6.018], [2.592, 14.929, 6.018], [1.353, 19.514, 6.018], [3.934, 1.755, 7.234], [2.695, 6.34, 7.234], [1.456, 10.926, 7.234], [0.216, 15.512, 7.234], [-1.023, 20.097, 7.234], [4.07, 4.171, 7.446], [2.831, 8.757, 7.446], [1.592, 13.342, 7.446], [0.352, 17.928, 7.446], [-0.887, 22.513, 7.446], [1.626, 3.683, 7.908], [0.387, 8.269, 7.908], [3.898, 12.854, 7.908], [2.658, 17.44, 7.908], [1.419, 22.026, 7.908], [1.497, 1.217, 9.08], [0.258, 5.802, 9.08], [3.769, 10.388, 9.08], [2.53, 14.974, 9.08], [1.29, 19.559, 9.08], [3.834, 0.708, 9.565], [2.595, 5.293, 9.565], [1.355, 9.879, 9.565], [0.116, 14.464, 9.565], [-1.123, 19.05, 9.565], [3.889, 3.084, 9.727], [2.649, 7.669, 9.727], [1.41, 12.255, 9.727], [0.171, 16.84, 9.727], [-1.069, 21.426, 9.727], [1.484, 3.633, 11.008], [0.243, 8.22, 11.012], [3.752, 12.804, 11.028], [2.514, 17.389, 11.013], [1.276, 21.976, 11.009], [2.816, 1.443, 11.101], [1.575, 6.028, 11.101], [0.331, 10.62, 11.112], [-0.905, 15.199, 11.11], [2.607, 19.786, 11.101], [0.38, 0.974, 11.627], [3.889, 5.558, 11.629], [2.646, 10.149, 11.645], [1.409, 14.726, 11.645], [0.172, 19.316, 11.628], [3.731, 3.088, 12.8], [2.482, 7.672, 12.801], [1.239, 12.261, 12.832], [0.003, 16.846, 12.807], [-1.23, 21.434, 12.8], [1.296, 2.605, 13.313], [0.048, 7.184, 13.313], [3.548, 11.779, 13.354], [2.315, 16.365, 13.33], [1.085, 20.955, 13.315], [2.654, 0.447, 13.46], [1.414, 5.027, 13.46], [0.164, 9.612, 13.469], [3.682, 14.202, 13.498], [2.442, 18.798, 13.461], [0.256, 1.02, 14.756], [3.767, 5.593, 14.769], [2.519, 10.157, 14.765], [1.301, 14.783, 14.806], [0.043, 19.379, 14.755], [0.315, 3.348, 14.727], [3.815, 7.925, 14.716], [2.543, 12.531, 14.842], [1.332, 17.133, 14.736], [0.095, 21.705, 14.739], [2.703, 2.792, 15.224], [1.434, 7.389, 15.24], [0.158, 11.977, 15.275], [3.717, 16.643, 15.237], [2.483, 21.161, 15.232], [-0.677, 8.212, 17.594], [0.959, 4.324, 17.43], [-1.065, 14.367, 17.533], [1.903, 11.215, 17.968], [0.64, 22.829, 17.442], [1.761, 18.296, 17.473], [1.784, 6.19, 21.535], [-0.441, 2.214, 21.325], [1.376, 13.703, 21.638], [-0.765, 9.978, 21.709], [0.894, 21.193, 21.616], [-1.152, 17.391, 21.502], [-0.549, 6.046, 25.198], [2.067, 2.225, 25.198], [-1.031, 13.689, 25.198], [1.585, 9.868, 25.198], [-1.513, 21.332, 25.198], [1.103, 17.51, 25.198], [1.826, 6.046, 28.74], [-0.308, 2.225, 28.74], [1.344, 13.689, 28.74], [-0.79, 9.868, 28.74], [0.862, 21.332, 28.74], [-1.272, 17.51, 28.74]]}, "structure_relaxed_by_DFT": {"cell_angstrom": [[4.75, 0.0, 0.0], [-1.446, 22.928, 0.0], [0.0, 0.0, 34.24]], "elements": ["Ta", "Ta", "Ta", "Ta", "Ta", "B", "B", "B", "B", "B", "Ta", "Ta", "Ta", "Ta", "Ta", "Ta", "Ta", "Ta", "Ta", "Ta", "B", "B", "B", "B", "B", "Ta", "Ta", "Ta", "Ta", "Ta", "Ta", "Ta", "Ta", "Ta", "Ta", "B", "B", "B", "B", "B", "Ta", "Ta", "Ta", "Ta", "Ta", "Ta", "Ta", "Ta", "Ta", "Ta", "B", "B", "B", "B", "B", "Ta", "Ta", "Ta", "Ta", "Ta", "Ta", "Ta", "Ta", "Ta", "Ta", "B", "B", "B", "B", "B", "Ta", "Ta", "Ta", "Ta", "Ta", "Ta", "Ta", "Ta", "Ta", "Ta", "B", "B", "B", "B", "B", "Ta", "Ta", "Ta", "Ta", "Ta", "Ba", "Ba", "Ba", "Ba", "Ba", "Ba", "Ba", "Ba", "Ba", "Ba", "Ba", "Ba", "Ba", "Ba", "Ba", "Ba", "Ba", "Ba", "Ba", "Ba", "Ba", "Ba", "Ba", "Ba"], "positions_angstrom": [[2.738, 3.954, 5.5], [1.499, 8.539, 5.5], [0.26, 13.125, 5.5], [-0.98, 17.71, 5.5], [2.531, 22.296, 5.5], [0.295, 3.438, 5.976], [3.806, 8.023, 5.976], [2.567, 12.609, 5.976], [1.327, 17.194, 5.976], [0.088, 21.78, 5.976], [1.56, 1.172, 6.018], [0.321, 5.758, 6.018], [3.832, 10.343, 6.018], [2.592, 14.929, 6.018], [1.353, 19.514, 6.018], [3.934, 1.755, 7.234], [2.695, 6.34, 7.234], [1.456, 10.926, 7.234], [0.216, 15.512, 7.234], [-1.023, 20.097, 7.234], [4.07, 4.171, 7.446], [2.831, 8.757, 7.446], [1.592, 13.342, 7.446], [0.352, 17.928, 7.446], [-0.887, 22.513, 7.446], [1.626, 3.683, 7.908], [0.387, 8.269, 7.908], [3.898, 12.854, 7.908], [2.658, 17.44, 7.908], [1.419, 22.026, 7.908], [1.497, 1.217, 9.08], [0.258, 5.802, 9.08], [3.769, 10.388, 9.08], [2.53, 14.974, 9.08], [1.29, 19.559, 9.08], [3.834, 0.708, 9.565], [2.595, 5.293, 9.565], [1.355, 9.879, 9.565], [0.116, 14.464, 9.565], [-1.123, 19.05, 9.565], [3.889, 3.084, 9.727], [2.649, 7.669, 9.727], [1.41, 12.255, 9.727], [0.171, 16.84, 9.727], [-1.069, 21.426, 9.727], [1.486, 3.642, 10.992], [0.244, 8.23, 10.995], [3.756, 12.817, 11.008], [2.516, 17.399, 10.994], [1.277, 21.986, 10.994], [2.792, 1.462, 11.12], [1.551, 6.046, 11.119], [0.309, 10.64, 11.133], [-0.929, 15.22, 11.129], [2.583, 19.806, 11.119], [0.364, 0.958, 11.612], [3.871, 5.542, 11.611], [2.634, 10.136, 11.624], [1.392, 14.713, 11.624], [0.154, 19.302, 11.612], [3.757, 3.075, 12.786], [2.514, 7.66, 12.784], [1.274, 12.256, 12.81], [0.033, 16.834, 12.792], [-1.202, 21.422, 12.785], [1.309, 2.583, 13.278], [0.062, 7.165, 13.279], [3.564, 11.76, 13.302], [2.324, 16.343, 13.288], [1.1, 20.935, 13.277], [2.664, 0.414, 13.455], [1.426, 4.994, 13.449], [0.185, 9.58, 13.456], [3.702, 14.168, 13.487], [2.458, 18.766, 13.445], [0.267, 1.0, 14.717], [3.777, 5.579, 14.722], [2.557, 10.145, 14.735], [1.311, 14.765, 14.757], [0.065, 19.356, 14.71], [0.34, 3.329, 14.7], [3.834, 7.905, 14.694], [2.552, 12.512, 14.796], [1.356, 17.111, 14.715], [0.122, 21.686, 14.712], [2.719, 2.749, 15.216], [1.46, 7.334, 15.217], [0.166, 11.934, 15.228], [3.723, 16.64, 15.214], [2.496, 21.117, 15.221], [-0.691, 8.202, 17.611], [0.873, 4.303, 17.441], [-1.089, 14.334, 17.468], [1.76, 11.255, 17.946], [0.551, 22.795, 17.457], [1.699, 18.295, 17.517], [1.837, 6.196, 21.452], [-0.415, 2.23, 21.329], [1.342, 13.727, 21.554], [-0.767, 10.003, 21.643], [0.88, 21.216, 21.542], [-1.183, 17.412, 21.49], [-0.545, 6.047, 25.152], [2.071, 2.225, 25.152], [-1.027, 13.689, 25.152], [1.589, 9.868, 25.152], [-1.51, 21.332, 25.152], [1.107, 17.51, 25.152], [1.83, 6.047, 28.694], [-0.304, 2.225, 28.694], [1.348, 13.689, 28.694], [-0.786, 9.868, 28.694], [0.866, 21.332, 28.694], [-1.268, 17.51, 28.694]]}, "work_of_adhesion_is_capped": "The calculated work to part is larger than the metal's own work of cohesion, so the work of adhesion is the latter. The work to part is the interface's, and a margin of under about 0.1 J/m² doesn't settle which would break first.", "notes_on_the_results": {"warnings": ["The first layer's atoms have moved sideways against one another by 1.1 Å in rms, so that layer has turned or rearranged under the rest of the film, and the results are for that structure. In PET-MAD this placing takes 1.71 J/m² to part, against a median of 1.70 for all 16."]}, "run_times": ["search of a film's placings with PET-MAD (114 atoms): 130 s on 16 vCPUs (AMD EPYC).", "r²SCAN+rVV10 relaxation of a slab, 5 runs (24 to 114 atoms): 58 to 714 s each on 16 vCPUs (Intel Xeon)."]}